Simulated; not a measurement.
{"formula": "FePdBr7", "space_group": "Pc", "property": "electric field gradients and quadrupole couplings", "method": {"name": "r²SCAN+U+rVV10 (U = 2.5 eV on Fe)", "program": "dft", "known_error": "In our tests on 74 crystals, none a known magnet or with a U, 83 quadrupole couplings lay typically 10% from the measured ones, but small ones can be far off, and in four salts with nearly degenerate d orbitals Fe's Mössbauer splittings were mostly 1.6 to 3 times too large."}, "notes": ["The gradients are for atoms at rest. Vzz is the tensor's principal value of largest size. A coupling is the size of eQVzz/h, for the isotope's tabulated quadrupole moment Q (Stone, IAEA, INDC(NDS)-0833, 2021). A site's number counts its element's sites in the structure's order.", "The gradients are those of the magnetic state, whose order, uneven filling of the orbitals or slight distortion can give a site a gradient or an asymmetry that the structure's symmetry forbids. Where it makes a site's atoms differ, the largest is given. An NQR line leaves out the hyperfine field of that order, which would split it.", "The remaining notes are on the crystal's structure and ground state.", "In our tests on five chlorides and bromides, the gap in r²SCAN with a U was up to 1.5 eV too narrow.", "r²SCAN+U+rVV10 can choose the wrong magnetic order, or give one to a crystal that really has none."], "caution": "Some of these results are doubtful; see the notes after them.", "values": {"sites": {"Fe": {"Vzz_1e21_V_per_m2": 3.24, "asymmetry": 0.51}, "Pd": {"Vzz_1e21_V_per_m2": null}, "Br1": {"Vzz_1e21_V_per_m2": 78.8, "asymmetry": 0.02, "Vzz_axis": "towards a neighbouring Pd", "isotope": "79Br", "quadrupole_coupling_size_MHz": 588, "highest_NQR_line_MHz": 294}, "Br2": {"Vzz_1e21_V_per_m2": -30.2, "asymmetry": 0.35, "Vzz_axis": "at 89° to its shortest bond (to Fe)", "isotope": "79Br", "quadrupole_coupling_size_MHz": 225, "highest_NQR_line_MHz": 115}, "Br3": {"Vzz_1e21_V_per_m2": 85.8, "asymmetry": 0.04, "Vzz_axis": "towards a neighbouring Pd", "isotope": "79Br", "quadrupole_coupling_size_MHz": 640, "highest_NQR_line_MHz": 320}, "Br4": {"Vzz_1e21_V_per_m2": 76.3, "asymmetry": 0.02, "Vzz_axis": "towards a neighbouring Pd", "isotope": "79Br", "quadrupole_coupling_size_MHz": 570, "highest_NQR_line_MHz": 285}, "Br5": {"Vzz_1e21_V_per_m2": 17.3, "asymmetry": 0.82, "Vzz_axis": "towards a neighbouring Fe", "isotope": "79Br", "quadrupole_coupling_size_MHz": 129, "highest_NQR_line_MHz": 71.6}, "Br6": {"Vzz_1e21_V_per_m2": -31.9, "asymmetry": 0.47, "Vzz_axis": "at 90° to its shortest bond (to Fe)", "isotope": "79Br", "quadrupole_coupling_size_MHz": 238, "highest_NQR_line_MHz": 123}, "Br7": {"Vzz_1e21_V_per_m2": 24.6, "asymmetry": 0.93, "Vzz_axis": "at 36° to its shortest bond (to Fe)", "isotope": "79Br", "quadrupole_coupling_size_MHz": 183, "highest_NQR_line_MHz": 104}}}, "structure": {"cell": {"a": 6.346, "b": 6.278, "c": 14.136, "beta": 101.12}, "sites": [["Fe", "2a", 0, -0.0009, 0], ["Pd", "2a", 0.2293, 0.4189, 0.6348], ["Br", "2a", 0.1153, 0.3563, 0.253], ["Br", "2a", 0.3386, 0.1695, 0.5047], ["Br", "2a", 0.4509, 0.2208, 0.7644], ["Br", "2a", 0.5315, 0.3527, 0.1283], ["Br", "2a", 0.761, 0.1227, 0.3657], ["Br", "2a", 0.9105, 0.1655, 0.6397], ["Br", "2a", 0.9856, 0.3749, 0.9888]], "relaxed_in": "r²SCAN+U+rVV10 (U = 2.5 eV on Fe)", "starting_structure": "a calculated one from the Open Quantum Materials Database"}, "ground_state": {"method": "r²SCAN+U+rVV10", "program": "dft", "energy_above_hull_meV_per_atom": 102, "magnetic_order": "antiferromagnetic"}, "notes_on_the_results": {"notes": ["In 10²¹ V/m², Vzz comes out as −2.04 (asymmetry 0.80) at Pd. That isn't given as a value, since it's what is left of large parts that cancel, on which our codes have disagreed.", "By Löwdin's projections, Br1's p orbital along the axis of Vzz holds 1.31 electrons, and the two across it 1.97 each on average; Br3's p orbital along the axis of Vzz holds 1.26 electrons, and the two across it 1.97 each on average; Br4's p orbital along the axis of Vzz holds 1.34 electrons, and the two across it 1.97 each on average. These counts move charge from anions to cations, so they compare only between sites with like neighbours, and to about 0.03 electron. In our tests such counts followed large changes of a gradient, but not always those of about 10%.", "Where the asymmetry is near 1, Vzz's sign and axis say little.", "The remaining notes are on the crystal's structure and ground state.", "The crystal's relaxation moved far from the starting structure."]}, "run_times": {"this_property": ["r²SCAN+U+rVV10 single point with electric field gradients (36 atoms, 36 k-points, spin-polarised): 2.3 min on 16 vCPUs (Intel Xeon).", "r²SCAN+U+rVV10 single point (36 atoms, 36 k-points, spin-polarised): 4.1 min on 16 vCPUs (Intel Xeon).", "Together these used 1.7 vCPU-hours."]}}